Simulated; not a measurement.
{"material": "amorphous Si₇₉Li₂₁ oxide", "family": "silicate glasses and oxynitrides", "design": {"base": "Si", "second": "Li", "second_percent": 21, "third": null, "third_percent": 0, "fourth": null, "fourth_percent": 0, "nitrogen": 0}, "nominal_atomic_percent": {"Li": 7.82, "O": 62.76, "Si": 29.42}, "method": "One cell of this glass, which learned potentials quenched from the melt and DFT then relaxed. One cell's values scatter about the glass's. Springs kept the hot anions from pairing. So fast a quench leaves more disorder than a real glass has, and the composition may really crystallise or unmix. VASP then calculated the cells in r²SCAN+rVV10 at one k-point, without spin. A cell counts as relaxed if no force is over 0.15 eV/Å. A learned potential proposes how the ions follow a strain or a field, and directions in which it slides are pinned. That can leave one cell's modulus a fifth too high. The moduli are Voigt's averages, an upper bound. Neighbours are counted within 1.32 times the cation's usual distance to its three nearest anions, and their means are over the cations. The mean bond length averages each kind of bond's median. The formation energy is from the elements' crystals and molecules, whose runs had their own cutoff and k-meshes, with no correction. The electrons' responses are plain r²SCAN's. The spectrum is of independent electrons on a finer mesh, with the empty bands raised by HSE06's shift. Tauc's line is fitted where α is 30,000 to 200,000 per cm, and no gap is given where it ends well below the cells' lowest transitions. The index is at 633 nm, from ε∞ in a finite field, with that spectrum's dispersion.", "check_against_measurements": {"summary": "Against measurements on dense films and bulk glasses of oxides and oxynitrides, this method's mean error, and its root-mean-square error in a change, were: density 1% low and 5% (45 cases); Young's modulus 18% low and 21% (29 cases); index 1% high and 3% (34 cases); dielectric constant κ 3% low and 37% (76 cases); Tauc gap 13% low and 23% (31 cases, and 1 with no value). Over amorphous materials of all sorts, they were 1% high and 2% for 50 bond lengths, and 1% high and 13% for 53 coordination numbers. No formation energy or thermal conductivity was compared.", "properties": {"density": {"bar": "met", "least_change_taken_as_resolved": "12%"}, "Young's modulus": {"bar": "missed, with an error in a change of 21% (23% among films), against a bar of 11% and 64% for predicting no change", "least_change_taken_as_resolved": "26%"}, "refractive index": {"bar": "missed, with an error in a change of 4.1% among films, against a bar of 3.5% and 19% for predicting no change", "least_change_taken_as_resolved": "7%"}, "dielectric constant κ": {"bar": "missed, with an error in a change of 37% (45% among films), against a bar of 15% and 90% for predicting no change", "least_change_taken_as_resolved": "45%"}, "Tauc gap": {"bar": "missed, with an error in a change of 23%, against a bar of 9% and 39% for predicting no change", "least_change_taken_as_resolved": "26%"}, "mean bond length": {"bar": "missed, with an error in a change of 2.7% among films, against a bar of 2% and 22% for predicting no change", "least_change_taken_as_resolved": "4%"}, "mean coordination number": {"bar": "missed, with an error in a change of 13% (15% among films), against a bar of 10% and 69% for predicting no change", "least_change_taken_as_resolved": "17%"}}}, "atoms_in_the_cell": {"Li": 8, "O": 64, "Si": 30}, "density_g_per_cm3": 2.358, "youngs_modulus_gpa": 66.593, "mean_coordination": 3.947, "mean_bond_length_angstrom": 1.698, "formation_energy_ev_per_atom": -2.907, "static_dielectric_constant": 5.02, "refractive_index": 1.51, "tauc_gap_ev": 7.253, "bulk_modulus_gpa": 37.829, "shear_modulus_gpa": 27.595, "electronic_dielectric_constant": 2.254, "hse06_gap_between_levels_at_gamma_ev": 5.519, "failures": [], "structure_from_the_learned_potential": {"cubic_cell_side_angstrom": 11.088, "positions_angstrom": {"Li": [[9.617, 10.913, 0.153], [9.324, 0.156, 7.038], [1.278, 11.044, 7.724], [3.231, 8.775, 8.377], [4.578, 6.612, 2.382], [2.005, 2.769, 7.497], [1.273, 4.312, 9.967], [4.433, 8.316, 5.248]], "O": [[1.624, 9.47, 8.856], [0.422, 6.763, 6.99], [1.702, 6.08, 4.715], [10.994, 3.538, 2.735], [4.068, 2.156, 3.201], [1.374, 7.143, 2.301], [9.173, 2.444, 9.282], [8.723, 2.494, 2.668], [9.301, 7.663, 8.093], [3.125, 7.252, 6.727], [1.387, 5.251, 0.512], [2.463, 1.199, 10.406], [5.431, 2.809, 6.472], [3.768, 6.435, 9.1], [8.795, 4.186, 7.381], [9.204, 6.289, 5.841], [7.073, 4.769, 5.502], [2.311, 3.857, 2.359], [4.915, 1.67, 0.021], [7.578, 6.19, 0.935], [1.029, 10.283, 0.284], [6.728, 3.031, 8.673], [2.435, 5.024, 7.166], [6.365, 3.261, 3.153], [6.817, 1.114, 1.6], [4.487, 4.599, 1.98], [9.469, 3.78, 4.927], [3.678, 7.549, 3.686], [7.689, 8.42, 10.087], [7.657, 9.842, 3.857], [10.259, 9.645, 3.416], [0.561, 10.913, 5.266], [10.211, 6.537, 1.017], [5.736, 9.285, 8.52], [5.116, 5.381, 7.036], [2.33, 1.17, 6.608], [0.705, 3.064, 8.839], [4.139, 2.496, 8.751], [5.981, 9.519, 6.048], [8.685, 10.046, 1.347], [5.63, 0.359, 4.289], [10.219, 8.792, 5.908], [5.162, 7.955, 10.707], [1.446, 2.131, 4.27], [3.58, 6.248, 0.649], [5.718, 5.335, 10.439], [10.724, 0.714, 8.06], [4.509, 10.974, 1.961], [5.829, 0.605, 7.977], [10.174, 9.408, 9.861], [7.563, 0.168, 6.18], [3.007, 0.004, 4.23], [3.177, 3.701, 10.867], [6.026, 10.37, 10.937], [1.37, 8.589, 4.501], [10.908, 1.328, 10.671], [8.584, 7.746, 2.776], [7.22, 3.557, 0.7], [4.601, 4.416, 4.614], [1.346, 1.457, 1.728], [0.991, 7.746, 10.788], [8.143, 10.048, 8.168], [8.927, 5.153, 2.856], [8.202, 4.871, 9.798]], "Si": [[8.862, 8.88, 9.068], [5.554, 2.178, 7.966], [4.289, 0.568, 3.431], [6.618, 10.336, 7.45], [5.565, 0.438, 0.848], [3.74, 5.95, 7.58], [1.877, 0.816, 5.147], [1.769, 6.286, 6.291], [6.183, 9.031, 10.065], [0.731, 9.22, 10.14], [7.181, 4.982, 11.04], [4.788, 3.6, 3.212], [2.96, 4.697, 1.094], [8.64, 4.768, 5.903], [3.671, 2.264, 10.296], [0.725, 6.689, 0.893], [10.032, 7.386, 6.688], [1.273, 2.705, 2.777], [6.769, 10.539, 4.965], [7.271, 2.599, 1.997], [0.047, 9.484, 4.729], [8.863, 6.451, 1.899], [4.59, 6.471, 10.512], [1.194, 0.804, 0.258], [10.718, 1.912, 9.092], [8.235, 3.615, 8.774], [8.782, 9.385, 2.742], [5.589, 4.304, 5.888], [2.103, 7.368, 3.718], [9.533, 3.737, 3.31]]}}, "structure_relaxed_by_dft": {"cubic_cell_side_angstrom": 11.062, "positions_angstrom": {"Li": [[9.596, 10.909, 0.136], [9.304, 0.163, 7.01], [1.293, 11.006, 7.709], [3.28, 8.767, 8.363], [4.596, 6.591, 2.372], [2.043, 2.773, 7.491], [1.275, 4.323, 9.933], [4.413, 8.332, 5.232]], "O": [[1.642, 9.443, 8.835], [0.424, 6.735, 6.984], [1.686, 6.052, 4.695], [10.982, 3.533, 2.72], [4.046, 2.153, 3.175], [1.336, 7.14, 2.296], [9.154, 2.439, 9.279], [8.714, 2.48, 2.668], [9.273, 7.628, 8.08], [3.122, 7.24, 6.697], [1.369, 5.228, 0.52], [2.467, 1.179, 10.373], [5.423, 2.801, 6.445], [3.761, 6.451, 9.075], [8.764, 4.177, 7.371], [9.185, 6.271, 5.814], [7.061, 4.756, 5.468], [2.325, 3.889, 2.394], [4.91, 1.684, 0.023], [7.525, 6.178, 0.965], [1.039, 10.249, 0.294], [6.707, 3.014, 8.666], [2.442, 5.0, 7.149], [6.352, 3.242, 3.159], [6.807, 1.102, 1.603], [4.496, 4.581, 1.945], [9.463, 3.75, 4.928], [3.667, 7.526, 3.663], [7.67, 8.381, 10.068], [7.631, 9.831, 3.836], [10.231, 9.661, 3.419], [0.563, 10.892, 5.283], [10.16, 6.516, 1.001], [5.708, 9.244, 8.501], [5.121, 5.37, 7.025], [2.369, 1.154, 6.608], [0.711, 3.059, 8.813], [4.115, 2.505, 8.718], [5.971, 9.489, 6.032], [8.66, 10.005, 1.323], [5.601, 0.362, 4.282], [10.19, 8.771, 5.9], [5.151, 7.943, 10.712], [1.45, 2.138, 4.282], [3.549, 6.245, 0.651], [5.685, 5.319, 10.411], [10.703, 0.697, 8.062], [4.491, 10.941, 1.946], [5.793, 0.596, 7.958], [10.156, 9.387, 9.837], [7.539, 0.185, 6.166], [2.983, 0.001, 4.206], [3.152, 3.695, 10.834], [6.02, 10.363, 10.89], [1.364, 8.563, 4.504], [10.895, 1.333, 10.667], [8.584, 7.732, 2.796], [7.199, 3.541, 0.698], [4.579, 4.419, 4.593], [1.388, 1.47, 1.734], [0.98, 7.712, 10.749], [8.116, 10.017, 8.153], [8.915, 5.142, 2.866], [8.176, 4.873, 9.785]], "Si": [[8.843, 8.849, 9.051], [5.532, 2.173, 7.94], [4.268, 0.566, 3.413], [6.595, 10.306, 7.435], [5.555, 0.442, 0.841], [3.742, 5.942, 7.562], [1.881, 0.817, 5.149], [1.767, 6.262, 6.273], [6.17, 9.007, 10.047], [0.737, 9.193, 10.115], [7.147, 4.973, 11.024], [4.774, 3.596, 3.195], [2.949, 4.692, 1.091], [8.623, 4.749, 5.887], [3.661, 2.262, 10.265], [0.702, 6.666, 0.887], [10.009, 7.36, 6.675], [1.295, 2.717, 2.788], [6.75, 10.522, 4.952], [7.261, 2.586, 1.999], [0.049, 9.47, 4.728], [8.828, 6.436, 1.906], [4.568, 6.466, 10.496], [1.21, 0.799, 0.273], [10.698, 1.908, 9.084], [8.211, 3.607, 8.768], [8.764, 9.371, 2.733], [5.577, 4.298, 5.862], [2.09, 7.346, 3.703], [9.525, 3.723, 3.309]]}}, "run_times": ["melt and quench on the learned potential PET-MAD-S 1.6 (with VASP's single points, to correct its pressure), 5 runs (102 atoms): 7,158 to 9,037 s each on 4 vCPUs (AMD EPYC).", "r²SCAN+rVV10 relaxation in VASP, 6 runs (102 atoms): 247 to 1,111 s each on 16 vCPUs (AMD EPYC, Intel Xeon).", "r²SCAN response to a field in VASP, 4 runs (102 atoms): 652 to 1,185 s each on 16 vCPUs (AMD EPYC, Intel Xeon).", "r²SCAN response to a field in VASP (again, by damped steps, as the Born charges had missed their sum rule), 2 runs (102 atoms): 798 to 2,070 s each on 16 vCPUs (AMD EPYC, Intel Xeon).", "r²SCAN+rVV10 force constants in VASP, 4 runs (102 atoms): 400 to 1,335 s each on 16 vCPUs (AMD EPYC, Intel Xeon).", "r²SCAN+rVV10 elastic constants in VASP, 6 runs (102 atoms): 613 to 1,259 s each on 16 vCPUs (AMD EPYC, Intel Xeon).", "HSE06 levels in VASP, 4 runs (102 atoms): 113 to 152 s each on 16 vCPUs (AMD EPYC, Intel Xeon).", "r²SCAN optical spectrum in VASP, 4 runs (102 atoms): 335 to 878 s each on 16 vCPUs (AMD EPYC, Intel Xeon).", "melt and quench on the learned potential PET-MAD-S 1.6 (102 atoms): 4,475 s on 4 vCPUs (Intel Xeon)."]}